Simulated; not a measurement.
{"film": "amorphous In–Ga–Zn oxide (In:Ga:Zn = 5:1:6)", "defect": "a doubly ionised oxygen vacancy", "series": "Oxygen vacancies in whole cells of amorphous In–Ga–Zn oxides, from film to film", "method": "Plane-wave PAW DFT in our DFT code, at the one k-point (¼, ¼, ¼) and at the film's own fixed lattice. r²SCAN found the structures, with the middle of a smooth cutoff at 330 eV in the searches and then at 540 eV. HSE06, DD-PBE0 and HISS are single points at those structures, at 510 eV. DD-PBE0 has 1/ε∞ = 0.256 of exact exchange, by the film's calculated ε∞, and HISS is a double range-separated hybrid. An even number of electrons was relaxed without spin, and then tested for a lower magnetic state in r²SCAN, but not in the hybrids. \"HSE06, relaxed\" has each structure converged again in HSE06. The search alone was at the k-point (½, ½, ½). A site is named by the metals about its O in the perfect film. A vacancy's site is the O's place that is left over when all O are matched to those by the least movement. The vacancy was relaxed at every O, and again with each near O halfway into it. Further starts came from a learned potential, which relaxed nine hard shakes at every O, and annealed the 16 lowest sites for 16 ps at up to 900 K. The neutral vacancy was relaxed at every O and about the lowest ionised forms, with metals drawn together, but had no anneal of its own, which may raise the level. A neutral form counts only if it keeps its electrons, though one that gives them to the conduction band may lie lower. A minimum or a hop wasn't kept if its atoms that move over 0.5 Å (16 or more, for a neutral form) form a chain across the cell, and so join their own images. A glass can relax for good when it's disturbed. So at low or limiting minima the defect was undone and the film relaxed, and any gain of over 0.05 eV was added back there, and at each minimum that is nearer to that film than to the first. That test can miss a gain, so a low site may still owe some of its depth to one. It can also find a gain that a form hadn't taken, which puts that form too high. A vacancy's O was put back in its own place and in other holes, 24 of them for the lowest sites. A minimum's chain across the cell was counted from the first film. But once the search had ended, up to two refused minima of charge +2 were tested further, if they lay over 0.05 eV under the lowest and had no chain as counted from a film that had relaxed for good. Each was kept if it stayed that low after more tests for a gain, and also after allowing for its change against plain vacancies in a cell four times as large. A gain that those tests found was also added back at any kept minimum that is nearer to its film than to every earlier one. The table's energies are r²SCAN single points at 540 eV on the search's structures. An O's lowest minimum may also be one that the search for hops came upon, and the low sites were searched hardest. The cell's lowest were relaxed again at 540 eV. A linear fit of ours, of the hybrids' energies to interatomic distances, then picked any further minima of charge +2 that a hybrid might put under the lowest, and up to three of those were converged too. One was passed over if it lay in another relaxed film, or if its own or a neighbour's undoing showed a gain in r²SCAN, or by that fit one of over half its depth in a hybrid. No value is the fit's. A formation energy has the Fermi level at the same method's conduction edge, with the atoms at rest, counts O from ½O₂ and H from ½H₂, and has Kumagai and Oba's correction for a charge's images, as the mean over the cell's converged structures at that charge. The level is the Fermi level at which the lowest forms that were found at the two charges tie, wherever they lie in the cell. It's counted from that edge, so one in the gap is negative. Lengths, charges and harmonic wavenumbers are r²SCAN's. In, Ga and Zn count as bonded to O within 2.65, 2.35 and 2.5 Å, and to H within 2.45, 2.2 and 2.25. A bond to O is broken or made if it passes that by 0.15 Å on both sides.", "film's_making": "The film is modelled by 7 cubic, periodic and stoichiometric cells of 162 atoms, with no surface and no hydrogen of their own. A learned potential cooled each from a melt, at 10 K/ps from 1,900 to 700 K, at no pressure. 1 more of this film's cells was dropped for beginning to crystallise. r²SCAN relaxed the cells to zero pressure, though a cube keeps a shear stress of about 1 GPa, and aged them: it put a vacancy (neutral, and +2) or a proton at each O, or a hydride beside each metal atom, relaxed, undid that and relaxed again, and kept any form that was over 0.04 eV lower with no O–O or metal–metal bond. A wider search can still find lower ones. A sputtered or ALD film isn't made so, and its structure may differ.", "known_errors": "In six cells of different compositions, r²SCAN's search for the ionised vacancy went on with more starts at every O, about 65% more hops and a longer anneal at 1,000 K, which lowered the lowest site in two, by 0.05 and 0.15 eV (2 and 10% of the long-range barrier). None of those cells was of lowered density. A minimum that is nearer to several relaxed films than to the first takes the greatest of their gains, which may be too much. At the search's own sites every method takes r²SCAN's gain, which the lowest has in about a third of the cells. Some of a site's depth in a hybrid may be a gain of the film's that r²SCAN lacks. The remaining tests were of defects at single sites in such films. Forms in five compositions were relaxed again in cells eight times as large, in r²SCAN at the lower cutoff and with no new search. Some bare vacancies then gave their electrons to the band, and fell by 0.4 to 1.5 eV (30% of r²SCAN's gap or more), so the small cell can hold forms that a film wouldn't. They were all three neutral ones whose filled level lay within 0.3 eV of the conduction edge, three of 13 from there to 0.7, and seven of nine at +1 within 0.6, but none of 13 deeper forms. With electrons kept at the defect, 39 levels moved by 0.05 eV (root mean square; 4% of that gap), and 81 formation energies by 0.06, but 20 others, in which more than five atoms move over 0.5 Å, by 0.18 (15%). At the same structures, 16 r²SCAN levels differed in VASP by 0.04 eV, and 40 formation energies by 0.07 (root mean squares; 3 and 5% of the gap). From each method's conduction edge, 29 levels lay on average 0.57 eV higher in r²SCAN than in the RPA with G₀W₀'s edge, and 0.40 higher in HSE06 (19 and 14% of G₀W₀'s gap). DD-PBE0's and HISS's differed from the RPA's by 2 and 5% of it (root mean squares), though their gaps are 17% wider.", "lab_check": "We found no measured thermodynamic level or formation energy of this defect in an amorphous film, so those and their trends with composition are unchecked. In crystalline ZnO, each method makes the vacancy deep, with no stable +1 charge, as is observed. Its filled level's depth there was 32% (1.0 eV) less than its absorption peak's energy in HSE06, which misses our bar of 0.8 eV, and 9 to 11% less in DD-PBE0 and HISS. With no bar set, 53 neutral vacancies' filled levels in amorphous InGaZnO₄ were compared with the mean optical depths of states in two sorts of transistor, which were put down to vacancies only by comparison with DFT. On average HSE06's were 17 and 31% too shallow, DD-PBE0's 36 and 13% too deep, and HISS's within 15%. HSE06's gap of amorphous InGaZnO₄ is 21% under measured ones, and DD-PBE0's and HISS's are 8 to 9% over.", "cell": {"name": "cell 7", "atoms": "In30 Ga6 Zn36 O90", "side_Å": 12.73, "film's_density_g/cm³": 6.14, "defects_per_cm³": "5e+20"}, "table_in_r²SCAN": {"columns": "the O that was taken out and its metals; after a plain relaxation, the O whose place is vacant, the furthest move of an atom in Å and the energy; and the energy of the lowest minimum that was found with the first O's place vacant. Energies are in eV, over the table's lowest.", "rows": ["72 In2GaZn 72 1.3 1.27 0.76", "73 In3Zn 73 0.9 1.79 1.75", "74 InZn3 74 1.2 0.74 0.60", "75 In2Zn 75 0.7 1.55 1.55", "76 In3Zn 76 1.0 1.53 0.70", "77 In3Zn 102 2.9 0.44 1.60", "78 In2Zn4 78 0.5 1.27 0.69", "79 InZn3 79 1.0 1.94 1.94", "80 In2Zn 80 0.6 1.52 1.04", "81 InZn3 129 1.9 0.25 0.60", "82 In2GaZn 82 1.1 1.10 0.91", "83 InZn3 83 1.0 0.92 0.56", "84 GaZn2 84 0.5 1.77 1.77", "85 In3Ga 85 0.5 3.19 2.40", "86 In2Zn2 86 0.8 0.64 0.49", "87 In3Zn 87 0.6 1.72 1.56", "88 GaZn3 88 0.8 2.37 2.22", "89 InGaZn 91 2.4 1.11 none", "90 In3Zn 90 0.6 1.06 0.39", "91 InGaZn2 91 1.2 1.34 1.11", "92 In2Zn2 92 1.0 1.74 1.73", "93 In3Zn 93 0.7 1.39 1.30", "94 In2Zn 94 1.1 2.32 2.32", "95 InZn2 95 1.2 1.34 1.34", "96 In2Zn2 96 0.8 1.77 1.77", "97 In3Ga 111 2.7 0.78 none", "98 In3Zn 142 2.9 0.81 none", "101 In2Zn2 101 1.4 1.27 1.00", "102 In2Zn2 102 1.2 0.45 0.04", "103 In4 103 1.4 1.26 1.26", "104 InZn3 104 1.4 0.81 0.20", "105 In2Zn 105 1.3 1.30 1.30", "106 In2Zn2 106 0.9 1.09 0.88", "107 In2Zn 107 1.4 0.81 0.78", "108 In3Zn 108 1.0 1.50 1.50", "109 In2Zn 109 0.5 1.45 0.87", "110 In3 110 0.7 2.34 2.34", "111 In3Zn 111 1.1 0.78 0.78", "112 In2Zn2 112 0.5 0.43 0.36", "113 In3Zn 113 0.6 1.50 1.26", "114 In3Ga 114 1.2 1.88 1.87", "115 In2Zn2 115 1.3 2.15 1.04", "116 InZn3 116 0.7 1.10 1.09", "117 InZn3 129 2.5 0.25 2.50", "118 Zn4 74 1.9 1.69 1.69", "119 In3Ga 119 0.9 0.72 0.47", "120 In2Zn 120 0.7 3.39 2.38", "121 In2Ga 121 1.4 1.29 1.29", "122 In2Zn2 122 0.7 2.30 2.18", "123 In2Zn2 123 1.3 0.56 0.56", "124 In3Zn 74 1.9 0.74 1.59", "125 In3Zn 125 0.7 1.62 1.62", "126 In3Zn 102 2.5 0.45 2.26", "127 Zn4 127 1.1 0.84 0.84", "128 Ga2Zn 128 0.5 4.16 4.16", "129 InZn2 129 1.1 0.25 0.00", "130 InGaZn2 130 1.2 1.54 1.54", "131 InZn3 131 0.7 1.92 1.92", "132 In2Zn2 132 0.5 1.30 1.30", "133 InZn3 133 1.0 0.81 0.79", "134 InZn3 134 1.1 1.53 1.53", "135 In2Ga 135 1.1 2.27 2.27", "136 GaZn3 136 1.3 1.95 1.93", "137 In2Zn2 137 0.7 1.82 1.82", "138 InZn3 138 0.8 1.77 1.77", "139 InGaZn2 129 2.5 0.57 0.48", "140 GaZn2 140 1.0 0.91 0.50", "141 In2Zn2 141 1.0 1.05 1.05", "142 In3Zn 102 2.0 0.44 0.58", "144 GaZn3 129 3.0 0.25 none", "145 InZn3 145 1.0 1.38 1.00", "146 InZn3 146 0.8 2.63 2.63", "147 In2Zn 112 2.7 0.43 1.79", "148 InZn3 151 2.7 1.13 3.19", "149 In2Ga 149 2.3 1.79 1.79", "150 InZn3 150 0.9 1.49 0.62", "151 In2Zn2 151 1.0 1.16 1.13", "152 In2Zn2 152 1.5 0.73 0.67", "153 InZn3 101 2.4 1.31 2.30", "154 In2Zn2 154 0.8 2.31 2.31", "155 In3Zn 155 0.4 0.68 0.39", "156 In2Zn2 156 0.6 1.51 1.46", "157 InGaZn 157 0.9 2.31 2.31", "158 In2GaZn 158 0.8 0.52 0.33", "159 InGaZn 159 1.1 1.70 1.53", "160 In3Zn 160 1.1 2.18 1.79", "161 In2Zn2 161 0.9 1.28 1.28"], "after_a_plain_relaxation": {"mean_eV": 1.37, "standard_deviation_eV": 0.71, "mean_by_metals_eV": {"In2GaZn": "1.10 at 4 sites", "InGaZn2": "1.15 at 3 sites", "In3Zn": "1.19 at 17 sites", "InZn3": "1.25 at 16 sites", "In2Zn2": "1.32 at 19 sites", "GaZn3": "1.52 at 3 sites", "In2Zn": "1.60 at 8 sites", "In3Ga": "1.64 at 4 sites", "InGaZn": "1.71 at 3 sites", "In2Ga": "1.78 at 3 sites"}}}, "cell's_gap_eV": {"r²SCAN": 1.12, "HSE06": 2.21, "DD-PBE0": 2.95, "HISS": 3.11, "HSE06, relaxed": 2.25}, "lowest_at_charge_+2": [{"site": "O 129 (InZn2)", "its_metals_in_the_perfect_film_(and_how_many_O_each_has)": "Zn at 1.94 Å (4 O), Zn at 2.08 Å (5 O), In at 2.12 Å (6 O)", "film's_change": {"furthest_move": "O by 1.19 Å", "move_over_0.5_Å": "9 O, 2 In and 3 Zn", "bonds_broken": "5 In–O and 6 Zn–O", "bonds_made": "5 In–O and 5 Zn–O"}, "formation_energy_eV": {"DD-PBE0": 2.07, "HSE06, relaxed": 1.43}, "notes": ["Here or in a minimum beside it the film itself has relaxed for good, for which 0.23 eV, from the search, was added to every method's energy."]}, {"site": "O 129 (InZn2)", "its_metals_in_the_perfect_film_(and_how_many_O_each_has)": "Zn at 1.94 Å (4 O), Zn at 2.08 Å (5 O), In at 2.12 Å (6 O)", "film's_change": {"furthest_move": "O by 1.41 Å", "move_over_0.5_Å": "12 O, 2 In and 3 Zn", "bonds_broken": "6 In–O and 6 Zn–O", "bonds_made": "5 In–O and 9 Zn–O"}, "atoms_within_3.5_Å_xyz": "O 0.71 -1.21 0.11; Zn 0.74 0.19 -1.71; O -0.99 1.07 -1.51; In -1.56 1.45 0.51; Zn -0.29 -1.24 1.93; O -1.24 0.50 2.42; O 0.16 2.54 1.15; Zn 2.47 -0.85 0.99; Zn -2.32 -0.51 -1.63; Ga 0.41 -2.69 -1.00; O 2.33 1.23 -1.27; Zn 1.96 2.15 0.44; O 2.14 0.82 1.91; O -1.34 -2.37 -1.47; O -3.09 0.13 0.16; Zn 0.50 1.65 2.89; O -2.02 -2.18 1.62", "formation_energy_eV": {"DD-PBE0": 2.0}, "notes": ["Here or in a minimum beside it the film itself has relaxed for good, for which 0.23 eV, from the search, was added to every method's energy."]}, {"site": "O 102 (In2Zn2)", "its_metals_in_the_perfect_film_(and_how_many_O_each_has)": "Zn at 2.02 Å (5 O), In at 2.09 Å (6 O), Zn at 2.09 Å (4 O), In at 2.13 Å (5 O)", "film's_change": {"furthest_move": "Zn by 1.57 Å", "move_over_0.5_Å": "6 Zn, 13 O and 1 In", "bonds_broken": "6 In–O and 8 Zn–O", "bonds_made": "5 In–O, 1 Ga–O and 9 Zn–O"}, "formation_energy_eV": {"r²SCAN": 1.41, "HSE06": 1.58, "DD-PBE0": 2.28, "HISS": 2.8, "HSE06, relaxed": 1.63}}, {"site": "O 102 (In2Zn2)", "its_metals_in_the_perfect_film_(and_how_many_O_each_has)": "Zn at 2.02 Å (5 O), In at 2.09 Å (6 O), Zn at 2.09 Å (4 O), In at 2.13 Å (5 O)", "film's_change": {"furthest_move": "O by 1.48 Å", "move_over_0.5_Å": "10 O and 4 Zn", "bonds_broken": "6 In–O and 5 Zn–O", "bonds_made": "4 In–O, 1 Ga–O and 7 Zn–O"}, "formation_energy_eV": {"r²SCAN": 1.44, "HSE06": 1.58, "DD-PBE0": 2.27, "HISS": 2.75, "HSE06, relaxed": 1.61}}], "lowest_at_charge_0,_from_210_starts": [{"site": "O 109 (In2Zn)", "trapped_electrons": {"of_the_highest_filled_level": "In with 3 O has 27% (and gains 0.84 e), Zn with 3 O has 13% (and gains 0.24 e)", "closest_of_those_metals": "In–Zn at 2.53 Å, against 2.97 in the perfect film"}, "film's_change": {"furthest_move": "In by 0.69 Å", "move_over_0.5_Å": "2 In", "bonds_broken": "1 In–O", "bonds_made": "1 In–O"}, "atoms_within_3.5_Å_xyz": "In -1.40 -0.46 0.40; Zn 0.30 0.89 1.71; In 1.90 -1.59 0.41; O 0.15 -2.56 1.05; O 1.43 -0.61 2.35; O 1.43 2.28 1.24; O 1.11 1.93 -2.10; O 3.16 -0.02 -0.18; O 1.58 -2.24 -1.60; O -3.01 -1.24 -0.69; O -1.84 -1.02 2.59; O -3.12 1.10 0.73", "formation_energy_eV": {"r²SCAN": 2.59, "HSE06": 2.33, "DD-PBE0": 2.35, "HISS": 2.59, "HSE06, relaxed": 2.34}}, {"site": "O 76 (In3Zn)", "trapped_electrons": {"of_the_highest_filled_level": "In with 3 O has 19% (and gains 0.76 e), Zn with 3 O has 7% (and gains 0.18 e), In with 5 O has 7% (and gains 0.24 e)", "closest_of_those_metals": "In–Zn at 2.90 Å, against 3.46 in the perfect film"}, "film's_change": {"furthest_move": "In by 0.69 Å", "move_over_0.5_Å": "1 In"}, "atoms_within_3.5_Å_xyz": "In 0.40 -0.12 -1.30; Zn -1.53 -0.92 0.72; In -0.24 1.80 0.94; O -0.55 -0.06 2.20; In 1.57 -0.64 1.74; O -1.07 0.81 -2.48; O 1.89 1.48 1.53; O 0.74 -2.17 -1.77; O 2.95 -0.68 0.00; O -1.65 -2.63 -0.03; O 1.19 -2.62 1.23; O 2.04 0.25 -2.53; O -2.33 2.34 0.46; O -0.21 3.28 -0.62; Zn 0.20 -3.37 -0.40", "formation_energy_eV": {"r²SCAN": 2.79, "HSE06": 2.54, "DD-PBE0": 2.57, "HISS": 3.0, "HSE06, relaxed": 2.54}}], "level_(+2/0)_from_the_conduction_edge_eV": {"r²SCAN": 0.61, "HSE06": 0.5, "DD-PBE0": 0.17, "HISS": 0.21, "HSE06, relaxed": 0.48}, "methods_agree_on_its_sign": true, "notes": ["The defect was undone at 59 minima of charge +2, and gains of up to 0.23 eV were added back at 130 of all 616."], "run_times": ["rough r²SCAN relaxations of a search, in our DFT code, 86 runs (161 to 162 atoms): 22 to 668 s each on 8 vCPUs (AMD EPYC, Intel Xeon).", "relaxations with a learned potential, and not DFT, 2 runs (161 atoms): 71 to 83 s each on one shared H100.", "anneals by molecular dynamics, and relaxations with a learned potential, and not DFT, 2 runs (161 atoms): 162 to 369 s each on one shared H100.", "r²SCAN single points at the search's sites, with the search for lower states, in our DFT code, 6 runs (161 atoms): 67 to 112 s each on one H200.", "rough r²SCAN relaxations of a search, in our DFT code, 27 runs (161 atoms): 23 to 66 s each on one H200.", "r²SCAN relaxation and single point, in our DFT code, 10 runs (161 to 162 atoms): 12 to 20 s each on one H200.", "single points in HSE06, DD-PBE0, HISS, with the search for lower states, in our DFT code, 20 runs (161 to 162 atoms): 37 to 65 s each on one H200.", "HSE06 relaxation and single point, in our DFT code, 10 runs (161 to 162 atoms): 19 to 30 s each on one H200.", "single points in r²SCAN, HSE06, DD-PBE0, HISS, with the search for lower states, in our DFT code (162 atoms): 116 s on one H200.", "single points in HSE06, with the search for lower states, in our DFT code (162 atoms): 35 s on one H200.", "the whole cell's rough r²SCAN force constants, by finite differences, in our DFT code, 17 runs (161 atoms): 107 to 164 s each on one H200.", "r²SCAN saddle search and single point, in our DFT code, 10 runs (161 atoms): 12 to 24 s each on one H200.", "HSE06 saddle search and single point, in our DFT code, 10 runs (161 atoms): 26 to 39 s each on one H200.", "the molecule O₂ in each method, in our DFT code (2 atoms): 66 s on one H200.", "r²SCAN saddle search and single point, in our DFT code, 4 runs (161 atoms): 190 to 955 s each on 8 vCPUs (AMD EPYC, Intel Xeon).", "single points in HSE06, DD-PBE0, HISS, with the search for lower states, in our DFT code, 5 runs (161 atoms): 38 to 90 s each on one H100.", "HSE06 saddle search and single point, in our DFT code, 4 runs (161 atoms): 29 to 38 s each on one H100.", "the whole cell's rough r²SCAN force constants, by finite differences, in our DFT code, 4 runs (161 atoms): 122 to 144 s each on one H100.", "r²SCAN relaxation and single point, in our DFT code (161 atoms): 323 s on 8 vCPUs (Intel Xeon).", "HSE06 relaxation and single point, in our DFT code (161 atoms): 33 s on one H100."]}